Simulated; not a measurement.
{"formula": "V14WAl", "space_group": "Cmmm", "property": "magnetic ground state among collinear orders", "method": {"name": "r²SCAN", "program": "dft", "known_error": "On metals of V to Ni other than oxides and halides in our tests, it told rightly whether a magnet has a net moment or is an antiferromagnet in 82 of 96, made strong magnets' net moments 14% too large on average, and gave moments to 13 of 22 that have no magnetic order. Its competing phases and elements may have used any of our builds. Put on one zero, their energies agreed within 0.13 meV per atom in nine of ten, but about one magnetic run in fifty ended in another state."}, "notes": ["The moments are spins alone, and a site's is that within a sphere whose radius is about 0.4 of its atom's shortest bond.", "A label such as V1 counts that element's sites, in the structure's order.", "The values with spin–orbit coupling rest on a further run, with no atom moved and the spins started along c. All the others leave it out.", "Plain r²SCAN's moments in the antiferromagnetic metals that we tested were about right where the measured ones are large, but 1 to 2 μB too high where those are about 2 μB or less. Plain r²SCAN also gives moments, small or large, to many metals that have no magnetic order."], "caution": "Some of these results are doubtful; see the notes after them.", "structure": {"cell": {"a": 6.025, "b": 8.682, "c": 8.371}, "sites": [["V", "2a", 0, 0, 0], ["V", "2b", 0.5, 0, 0], ["V", "4e", 0.25, 0.25, 0], ["V", "4f", 0.25, 0.25, 0.5], ["V", "8n", 0, 0.2447, 0.248], ["V", "8o", 0.259, 0, 0.2416], ["W", "2c", 0.5, 0, 0.5], ["Al", "2d", 0, 0, 0.5]], "relaxed_in": "r²SCAN", "starting_structure": "a calculated one from the Alexandria database"}, "values": {"magnetic_order": "antiferromagnetic", "kind_of_order_is_decided_in_this_method": true, "net_moment_μB_per_formula_unit": 0.0, "site_moments_μB": {"V1": [0.83, -0.83], "V2": [0.27, -0.27], "V3": [0.8, -0.8, 0.45, -0.45], "V4": [0.76, -0.76, 0.56, -0.56], "V5": [0.9, -0.9, 0.22, -0.22], "V6": [0.75, -0.75, 0.32, -0.32]}, "with_spin_orbit": {"sizes_of_spin_moments_μB": {"V": {"from": 0.25, "to": 0.9}}}, "without_it_on_the_same_k_points": {"sizes_of_spin_moments_μB": {"V": {"from": 0.26, "to": 0.91}}}, "list_of_orders": [{"order": "the ground state's order (spins opposed in all of the V1–V6 pairs at 2.54 Å and all of the V6–V6 pairs at 2.90 Å)", "energy_meV_per_magnetic_atom": -4.9}, {"order": "spins opposed in all of the V6–V6 pairs at 2.90 Å (0.5 μB on only 62% of the V)", "energy_meV_per_magnetic_atom": -1.1}, {"order": "parallel spins (0.3 μB on only 23% of the V)", "energy_meV_per_magnetic_atom": 0}]}, "ground_state": {"method": "r²SCAN", "program": "dft", "energy_above_hull_meV_per_atom": 26}, "notes_on_the_results": {"notes": ["By their coarse meshes of k-points, the list's energies can be several meV off.", "Spins are opposed in all of the V1–V6 pairs at 2.55 Å and in all of the V3–V5 pairs at 2.57 Å. The spins form alternating (110) layers, 1.2 to 2.5 Å apart. DFT often gives a metal weak moments that the real one lacks, so this one's may not be real.", "This is the lowest state found from 14 collinear starts. The list's distances and energies, per magnetic atom, are from rougher runs with fewer k-points, on the structure relaxed from parallel spins. With the two compared states relaxed and with the full k-points, this state lies 8.3 meV per magnetic atom below parallel spins. The list leaves out the state without moments, which lies at +0.8. The atoms that count as magnetic here are 64% of the V.", "In its magnetic order, a distortion strains the crystal by up to 0.4% and shifts atoms by up to 0.04 Å, which is averaged out in the structure that is given."]}}